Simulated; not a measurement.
{"material": "amorphous As₁₃Sb₁₀Te₇₇", "family": "selector and phase-change alloys", "design": {"base": "Te", "second": "Sb", "second_percent": 10, "third": "As", "third_percent": 13, "fourth": null, "fourth_percent": 0}, "nominal_atomic_percent": {"As": 13.0, "Sb": 10.0, "Te": 77.0}, "method": "One cell of this glass, which learned potentials quenched from the melt and DFT then relaxed. One cell's values scatter about the glass's. The melts were cooled under a load, which was chosen to bring six trial glasses near their measured densities. So fast a quench leaves more disorder than a real glass has, and the composition may really crystallise or unmix. VASP then calculated the cells in r²SCAN+rVV10 at one k-point, without spin. A cell counts as relaxed if no force is over 0.15 eV/Å. A learned potential proposes how the ions follow a strain or a field, and directions in which it slides are pinned. That can leave one cell's modulus a fifth too high. The moduli are Voigt's averages, an upper bound. Neighbours are counted within 0.4 Å of the sum of their covalent radii but not across four-membered rings, and their means are over the atoms. The mean bond length averages each kind of bond's median. The formation energy is from the elements' crystals and molecules, whose runs had their own cutoff and k-meshes, with no correction. The electrons' responses are plain r²SCAN's. The spectrum is of independent electrons on a finer mesh, with the empty bands raised by HSE06's shift. Tauc's line is fitted where α is 100,000 to 400,000 per cm. The index is at 1550 nm, from that spectrum alone. The index leaves out the defects' absorption, below the Tauc gap or under 0.25 eV in r²SCAN. A nearly gapless cell's index can be a fifth from the others'.", "check_against_measurements": {"summary": "Against measurements on chalcogenide films and glasses, this method's mean error, and its root-mean-square error in a change, were: density 3% low and 4% (32 cases, and 1 with no value); Young's modulus 14% low and 20% (32 cases); index 7% high and 11% (18 cases); dielectric constant κ 4% high and 24% (8 cases, and 2 with no value); Tauc gap 22% low and 29% (27 cases). Over amorphous materials of all sorts, they were 1% high and 2% for 50 bond lengths, and 1% high and 13% for 53 coordination numbers. Between like materials the Tauc gap did no better than predicting no change. There were too few cases to judge dielectric constant κ. No formation energy or thermal conductivity was compared.", "properties": {"density": {"bar": "met", "least_change_taken_as_resolved": "10%"}, "Young's modulus": {"bar": "missed, with an error in a change of 20%, against a bar of 13% and 44% for predicting no change", "least_change_taken_as_resolved": "22%"}, "refractive index": {"bar": "missed, with an error in a change of 11%, against a bar of 3.5% and 22% for predicting no change", "least_change_taken_as_resolved": "13%"}, "mean bond length": {"bar": "missed, with an error in a change of 2.7% among films, against a bar of 2% and 22% for predicting no change", "least_change_taken_as_resolved": "4%"}, "mean coordination number": {"bar": "missed, with an error in a change of 13% (15% among films), against a bar of 10% and 69% for predicting no change", "least_change_taken_as_resolved": "17%"}}, "failed": {"Tauc gap, between like materials": "an error in a change of 29%, against a bar of 9% and 24% for predicting no change"}}, "atoms_in_the_cell": {"As": 12, "Sb": 10, "Te": 75}, "density_g_per_cm3": 5.784, "youngs_modulus_gpa": 23.069, "mean_coordination": 2.454, "mean_bond_length_angstrom": 2.828, "formation_energy_ev_per_atom": 0.084, "bulk_modulus_gpa": 18.869, "shear_modulus_gpa": 8.898, "failures": [], "structure_from_the_learned_potential": {"cubic_cell_side_angstrom": 14.803, "positions_angstrom": {"As": [[2.206, 7.206, 3.444], [12.425, 5.837, 10.715], [10.523, 5.925, 0.482], [12.189, 11.673, 0.991], [4.386, 9.751, 6.173], [2.91, 5.475, 5.081], [11.414, 2.204, 0.592], [12.229, 9.893, 9.027], [11.971, 7.875, 1.092], [13.836, 7.293, 14.337], [10.722, 2.529, 13.036], [2.925, 14.595, 14.537]], "Sb": [[3.559, 2.664, 11.527], [6.704, 0.84, 13.565], [7.895, 0.886, 7.446], [8.102, 10.439, 8.023], [11.201, 7.953, 5.27], [11.686, 14.117, 7.315], [7.628, 3.912, 10.927], [0.765, 8.45, 10.732], [3.632, 9.763, 13.589], [4.892, 11.212, 10.11]], "Te": [[2.898, 6.961, 7.277], [5.664, 8.866, 8.731], [14.005, 12.846, 5.662], [3.156, 12.461, 8.144], [0.647, 9.041, 6.154], [13.609, 13.632, 9.502], [5.858, 2.595, 4.716], [14.34, 12.278, 13.168], [2.175, 5.292, 1.601], [4.339, 14.596, 2.266], [12.402, 4.631, 13.21], [7.746, 11.622, 13.093], [5.878, 8.509, 4.412], [11.162, 5.397, 4.063], [8.985, 14.105, 5.286], [14.154, 3.097, 4.618], [2.23, 0.094, 11.694], [7.22, 7.773, 0.085], [5.477, 5.294, 14.436], [2.26, 10.601, 4.496], [10.708, 1.062, 4.03], [9.369, 14.319, 13.074], [2.501, 7.328, 12.659], [4.874, 11.51, 1.628], [8.519, 6.326, 2.319], [0.786, 0.029, 7.158], [13.303, 14.48, 3.341], [1.604, 12.434, 0.588], [0.144, 5.433, 10.046], [11.931, 12.413, 11.394], [14.242, 4.95, 1.985], [10.139, 14.73, 0.992], [0.885, 3.841, 12.493], [4.284, 2.623, 14.349], [13.469, 1.915, 7.223], [11.361, 3.48, 9.924], [5.242, 5.478, 8.288], [6.226, 11.626, 5.49], [11.166, 4.13, 7.203], [4.717, 13.833, 6.357], [4.643, 2.839, 7.631], [11.025, 11.693, 3.409], [14.62, 1.655, 10.998], [1.444, 11.318, 11.434], [1.843, 2.133, 4.306], [7.318, 12.643, 9.76], [4.491, 8.644, 1.288], [1.374, 14.381, 3.097], [9.554, 9.32, 3.289], [9.24, 6.733, 9.108], [2.072, 2.494, 8.668], [4.752, 13.453, 12.959], [5.444, 5.607, 4.402], [8.632, 7.587, 6.535], [6.202, 9.271, 12.368], [9.888, 0.384, 9.347], [10.8, 9.806, 14.522], [8.344, 3.528, 13.714], [5.373, 5.547, 11.58], [9.398, 6.951, 13.136], [0.764, 8.951, 0.662], [10.891, 11.202, 7.117], [7.098, 0.117, 1.812], [14.449, 6.889, 4.096], [9.524, 9.224, 10.283], [13.387, 0.713, 14.474], [13.903, 10.324, 2.434], [7.43, 2.838, 2.332], [7.623, 11.424, 1.113], [13.146, 8.717, 12.181], [6.276, 1.418, 10.708], [14.693, 11.081, 8.101], [12.889, 7.515, 8.043], [0.813, 2.141, 0.288], [8.482, 3.446, 6.388]]}}, "structure_relaxed_by_dft": {"cubic_cell_side_angstrom": 14.971, "positions_angstrom": {"As": [[2.18, 7.004, 3.7], [12.416, 5.933, 10.751], [10.583, 6.122, 0.244], [12.588, 11.865, 1.036], [4.54, 10.009, 6.202], [2.967, 5.281, 5.307], [11.568, 2.15, 0.371], [12.245, 9.915, 9.163], [12.091, 8.0, 1.027], [13.915, 7.416, 14.379], [10.88, 2.537, 12.974], [2.966, 0.013, 14.96]], "Sb": [[3.632, 2.744, 11.623], [6.591, 0.682, 13.514], [8.032, 1.011, 7.041], [8.155, 10.435, 7.963], [11.015, 8.323, 5.426], [11.922, 14.275, 7.47], [7.694, 3.736, 10.887], [0.733, 8.662, 10.842], [3.296, 9.842, 14.004], [5.049, 11.14, 10.333]], "Te": [[3.109, 6.752, 7.507], [5.875, 8.856, 8.922], [14.51, 12.978, 6.089], [3.28, 12.488, 8.264], [0.677, 9.094, 6.397], [13.28, 13.915, 10.06], [6.017, 2.715, 4.536], [14.784, 12.374, 13.555], [2.278, 5.11, 1.843], [4.287, 14.719, 2.426], [12.39, 4.771, 13.239], [7.73, 11.772, 13.23], [6.2, 8.665, 4.539], [11.129, 5.76, 3.972], [9.328, 14.306, 5.075], [14.442, 3.011, 4.803], [2.146, 0.282, 11.995], [7.11, 7.912, 0.117], [5.644, 5.453, 14.448], [2.379, 10.537, 4.66], [10.676, 1.223, 3.574], [9.726, 14.277, 12.912], [2.587, 7.459, 12.624], [4.96, 11.49, 1.715], [8.808, 6.227, 2.414], [0.962, 0.18, 7.773], [13.369, 14.788, 3.585], [1.522, 12.763, 0.73], [0.037, 5.701, 10.098], [11.527, 12.477, 11.686], [14.499, 4.783, 2.01], [10.25, 14.883, 0.827], [0.879, 4.233, 12.527], [4.603, 2.526, 14.461], [13.687, 1.846, 7.399], [11.515, 3.582, 9.871], [5.432, 5.18, 8.189], [6.214, 11.884, 5.432], [11.308, 4.17, 7.129], [5.254, 13.975, 7.143], [4.588, 2.681, 7.365], [11.544, 12.006, 3.536], [14.904, 1.986, 11.13], [1.53, 11.468, 11.565], [1.889, 1.91, 4.49], [7.438, 12.565, 9.952], [4.391, 8.673, 1.423], [1.241, 14.291, 3.541], [9.628, 9.915, 3.523], [9.407, 6.685, 9.234], [2.087, 2.687, 8.917], [4.56, 13.602, 13.34], [5.418, 5.593, 4.316], [8.471, 7.582, 6.65], [6.027, 9.49, 12.733], [9.827, 0.484, 9.116], [11.019, 10.112, 14.782], [8.5, 3.471, 13.636], [5.592, 5.533, 11.605], [9.328, 7.362, 13.277], [0.789, 8.823, 0.741], [11.074, 11.262, 7.193], [6.991, 0.14, 1.596], [14.51, 6.923, 3.999], [9.637, 9.244, 10.227], [13.678, 0.762, 14.642], [14.124, 10.316, 2.489], [7.501, 2.856, 2.05], [7.668, 11.376, 1.108], [13.299, 9.002, 12.35], [6.053, 1.362, 10.625], [0.045, 11.2, 8.24], [12.989, 7.668, 8.067], [0.788, 2.44, 0.252], [8.641, 3.62, 6.183]]}}, "run_times": ["melt and quench on a learned NEP in LAMMPS, and an anneal on PET-MAD-S 1.6, 6 runs (97 to 103 atoms): 1,175 to 2,290 s each on 4 vCPUs (AMD EPYC).", "r²SCAN+rVV10 relaxation in VASP, 6 runs (97 to 103 atoms): 926 to 1,797 s each on 16 vCPUs (AMD EPYC, Intel Xeon).", "r²SCAN response to a field in VASP, with no result, 3 runs: 135 to 192 s each on 16 vCPUs (AMD EPYC).", "r²SCAN+rVV10 elastic constants in VASP, 6 runs (97 to 103 atoms): 1,117 to 2,421 s each on 16 vCPUs (AMD EPYC, Intel Xeon).", "HSE06 levels in VASP, 4 runs (97 to 103 atoms): 229 to 483 s each on 16 vCPUs (AMD EPYC, Intel Xeon).", "r²SCAN optical spectrum in VASP, 4 runs (97 to 103 atoms): 377 to 1,453 s each on 16 vCPUs (AMD EPYC, Intel Xeon).", "r²SCAN response to a field in VASP (97 atoms): 3,963 s on 16 vCPUs (AMD EPYC).", "r²SCAN+rVV10 force constants in VASP (97 atoms): 782 s on 16 vCPUs (AMD EPYC)."]}